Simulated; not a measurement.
{"formula": "K5H4Br", "space_group": "R-3m", "property": "spin–orbit splittings at the band edges", "method": {"name": "r²SCAN with spin–orbit coupling", "program": "dft", "known_error": "In our tests on 11 semiconductors with no atom heavier than tellurium, r²SCAN's split-off energies were typically 5% under the measured ones (in Carrier and Wei, arXiv:cond-mat/0403409), while its gaps are usually too narrow, and its spin splittings have had only one test against measurement (Sakano et al., arXiv:1205.3005)."}, "notes": ["The bands, and so the gap, were made self-consistent with spin–orbit coupling, with no atom moved.", "The crystal has an inversion, which with time reversal keeps every level twofold, so no band's spins are split.", "Coordinates of k are in the reciprocal axes of the conventional cell.", "The remaining notes are on the crystal's structure and ground state.", "The gap in r²SCAN+rVV10 is typically 20 to 30% too narrow, by our tests."], "values": {"r²SCAN_gap_without_the_coupling_eV": 4.02, "r²SCAN_gap_with_the_coupling_eV": 4.02, "valence_top_at": "Γ", "conduction_bottom_at": "zone-boundary point k = (0, 0.5, 1)", "valence_spin_splitting_meV": 0, "valence_spin_splitting_coefficient_α_eV_Å": 0, "conduction_spin_splitting_meV": 0, "conduction_spin_splitting_coefficient_α_eV_Å": 0}, "structure": {"cell": {"a": 4.125, "c": 50.647}, "sites": [["K", "3a", 0, 0, 0], ["K", "6c", 0, 0, 0.2083], ["K", "6c", 0, 0, 0.3957], ["H", "6c", 0, 0, 0.0937], ["H", "6c", 0, 0, 0.3021], ["Br", "3b", 0, 0, 0.5]], "relaxed_in": "r²SCAN+rVV10", "starting_structure": "a calculated one from the Alexandria database"}, "ground_state": {"method": "r²SCAN+rVV10", "program": "dft", "energy_above_hull_meV_per_atom": 19, "magnetic_order": "none"}, "notes_on_the_results": {"notes": ["Without the coupling, neither edge is a threefold level that lies clear of the other bands, so no split-off energy is given."]}, "run_times": {"this_property": ["r²SCAN single point, 2 runs (10 atoms): 6 s (49 k-points) and 9 s (196 k-points) on 4 vCPUs (Intel Xeon).", "r²SCAN single point with band energies, 2 runs (10 atoms, 49 k-points): 6 s (bands at 8 k-points) and 10 s (bands at 28 k-points) on 4 vCPUs (Intel Xeon).", "r²SCAN+SOC single point with band energies (10 atoms, 49 k-points, with a search for the band edges over many further k-points): 3 s on 16 vCPUs (AMD EPYC).", "Together these used 2.9 vCPU-minutes."]}}